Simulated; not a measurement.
{"formula": "Zr2Pt3CuSi4", "space_group": "P-4m2", "property": "orbital make-up of the electronic states", "method": {"name": "r²SCAN, with Löwdin's projections of the states", "program": "our DFT code", "known_error": "In our tests on 61 crystals, our DFT code and VASP agreed within 0.05 eV on a centre and 1 point on a share nine times in ten, but another choice of orbitals often changes a share by 10 to 60% of itself, and typically moves a centre by 0.1 eV, or by 0.3 for an early metal's d and 0.7 for a metal's p."}, "notes": ["Our DFT code projects the states on free atoms' orbitals, made orthogonal by Löwdin's method, and our own script averages over energy, so counts and shares are approximate.", "A shell's centre is the mean energy of the middle 80% of its filled states, over all its element's atoms, and its marks are the means around their 10% and 90% points. Its count includes its share of the bonds, so a formally empty shell has one too.", "Energies are from the Fermi level, and states are counted down to −12 eV, or −17 for Zr 4d and Si 3p. A shell may have gaps between its marks, so its centre is a mean and needn't be a level. Weight in a distant band can pull a mark far out, and the centre too.", "Densities of states are of both spins, and are converged to about 5%, except beside narrow peaks and in dips. Those at the Fermi level are averaged over about 0.1 eV, so beside a steep edge they take in its tail.", "The rest of the states lies in shells that aren't named, such as most elements' outer s, or in no orbital, as between the atoms. Most metals' empty p shells aren't projected on, so their neighbours' counts and shares take in part of that weight.", "These states are calculated without spin–orbit coupling, which would split Pt 5d."], "values": {"filled_shells": {"Zr 4d": {"electrons_per_atom": 3.1, "centre_eV": -2.67, "lower_mark_eV": -7.1, "upper_mark_eV": -0.5}, "Pt 5d": {"electrons_per_atom": 8.9, "centre_eV": -4.97, "lower_mark_eV": -7.1, "upper_mark_eV": -2.5}, "Cu 3d": {"electrons_per_atom": 9.7, "centre_eV": -3.82, "lower_mark_eV": -5.3, "upper_mark_eV": -2.4}, "Si 3p": {"electrons_per_atom": 3.0, "centre_eV": -4.61, "lower_mark_eV": -8.3, "upper_mark_eV": -1.1}}, "states_at_the_fermi_level_per_eV_per_atom": 0.29, "mean_states_per_eV_per_atom_in_ranges_from_the_fermi_level": {"−1.5 to 0 eV": 0.43, "−0.3 to 0 eV": 0.26, "0 to 0.3 eV": 0.31, "0 to 1.5 eV": 0.37}, "shares_at_the_fermi_level_percent": {"Zr 4d": 51, "Si 3p": 17, "Pt 5d": 14, "Cu 3d": 5, "the rest": 13}, "states_at_the_fermi_level_per_eV_per_atom_of_its_element": {"Zr 4d": 0.75, "Pt 5d": 0.14, "Cu 3d": 0.13, "Si 3p": 0.12}}, "structure": {"cell": {"a": 3.851, "c": 10.625}, "sites": [["Zr", "2g", 0, 0.5, 0.2255], ["Pt", "1a", 0, 0, 0], ["Pt", "2g", 0, 0.5, 0.6396], ["Cu", "1b", 0.5, 0.5, 0], ["Si", "1c", 0.5, 0.5, 0.5], ["Si", "1d", 0, 0, 0.5], ["Si", "2g", 0, 0.5, 0.8623]], "relaxed_in": "r²SCAN", "starting_structure": "a calculated one from the Alexandria database"}, "ground_state": {"method": "r²SCAN", "program": "our DFT code", "energy_above_hull_meV_per_atom": 9, "magnetic_order": "none"}, "notes_on_the_results": {"notes": ["Within 1.5 eV of the Fermi level the density of states, per eV and atom and averaged over about 0.1 eV, is highest (0.68) at the lower end of that range. Within 1.5 eV of the Fermi level it is lowest (0.15) at +0.85 eV."]}, "run_times": {"this_property": ["Our DFT code, r²SCAN single point with density of states (10 atoms, 324 k-points, 2,023-point k-mesh for the density of states): 28 s on 16 vCPUs (AMD EPYC)."]}}